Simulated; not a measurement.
{"capacitor": "A film of wurtzite Al₀.₆₇Sc₀.₃₃N (0001), 8 cation planes thick, at the polar bulk's lattice, between Ti-ended TiN(111) electrodes, with Nb in place of the metal of the electrode's first plane at the top face", "model": "It's a periodic stack at 0 K, which starts as one domain with abrupt, coherent interfaces, though the search may move their outermost anions. One slab of the electrode joins the film's top to the next image's bottom, which shorts the capacitor. The cell's area is 27.6 Å², each plane has 3 of the film's cations, and the electrodes are strained onto it. The alloy is one ordered arrangement, with the same composition in every layer, and its rarer cations in zigzag chains of neighbours across the film, so its gap can differ from a random alloy's. Unless a change is named, the film starts stoichiometric, in whole bilayers. Polarisation is counted from the flat, layered form's, so it points to the metal-polar face.", "method": "Plane-wave PAW DFT in VASP 6.6.1 at 520 eV, with 6 irreducible k-points, Gaussian smearing of 0.15 eV and no spin. For each face the learned potential PET-MAD proposed structures, from a basin-hopping search of the registry and the outermost atoms' places, at one orientation of the electrode. Where it found several low ones, they were ranked by three DFT steps each, in a film of 6 cation planes whose middle was held as in the bulk. The whole stack's atoms and its third cell vector were then relaxed in r²SCAN+rVV10, with PET-MAD proposing the steps. Every other method is a single point on that structure. A barrier is the distance from the Fermi level to the film's band edge, extrapolated to its outermost cations along the straight line of the electrostatic potential at its middle's atoms, whose slope is the field. In a polar (001) fluorite that line is fitted with a tail from each face, which falls to 31% a plane, so its field is the one that the middle would have without the faces' distortions. r²SCAN+rVV10's edges are those of a crystal that repeats the film's middle, on a Γ-centred mesh and without spin–orbit coupling. Each other method's edges are those, moved by its difference from r²SCAN+rVV10 in the bulk. r²SCAN+rVV10, PBEsol, LDA and RPBE, whose gaps are too small, are each self-consistent in the whole stack, as is TASK, whose gap is wider. The values with HSE06's edges keep r²SCAN+rVV10's potential and Fermi level in the stack. The polarisation is the Berry phase of the crystal that repeats the middle, and the displacement field adds the electrons' response to the film's field, by PBEsol's optical permittivity. A layer's offset is null where it lacks a fifth or more of the bulk's anions. A contact is a pair within 1.2 times the sum of its covalent radii, and isn't a bond where anions lie between two metals.", "known_errors": "These ideal interfaces miss our marks against measured ones, which are rough, oxidised and full of defects. Our 52 barriers with HSE06's edges are a mean of 0.6 eV (28%) off, counting three that we couldn't calculate as wholly wrong, and their changes between electrodes 0.47 eV (94%), with 71% of signs right. In GaN the Fermi level always came out too near the valence band, by up to 1.2 eV. In our own tests, HSE06 in the whole stack differed from its edges alone by a mean of 0.15 eV, and by up to 0.7 (25%). An electrode twice as thick moved two stacks' barriers by up to 0.07 eV (3%), and Quantum ESPRESSO matched VASP's PBEsol barriers to a mean of 0.01 eV (under 1%). The barriers' changes on switching also miss our mark. Eight are a mean of 0.7 eV (130%) from measured ones, which is worse than guessing no change. SrRuO₃'s screening length on BaTiO₃ is 2.1 and 3.4 times two measured ones. An electrode twice as thick moved two stacks' changes by 0.05 eV (14 and 10%). The four built-in voltages that we checked against measurements were a mean of 1.3 V (about 190%) off, and two had the wrong sign. These energies have no measured values to be checked against. Faces of nearly the same energy can have very different barriers, and the search can miss a lower one. Between HfO₂, Hf₀.₅Zr₀.₅O₂ and ZrO₂ on one electrode, beyond the usual shift between those films, 30% of the barriers differed by over 0.25 eV (14% of their mean), and the worst by 2.5 eV, which can reverse the change on switching. So such a difference may come from the face that was found, and not from the film or electrode.", "numerical_checks": {"polarised_upwards": "The relaxation took 5 DFT points, and left a largest force of 0.016 eV/Å. A single point with spin ended with no moment over 0.05 µB. A finer k-mesh moves PBEsol's barriers by up to 0.015 eV (0.5% of its gap), and the voltage across the film from 0.868 to 0.894 V (by 3%).", "polarised_downwards": "The relaxation took 4 DFT points, and left a largest force of 0.027 eV/Å. A single point with spin ended with no moment over 0.05 µB. A finer k-mesh moves PBEsol's barriers by up to 0.009 eV (0.3% of its gap), and the voltage across the film from -0.946 to -0.933 V (by 1%)."}, "doubts": ["The electrode is strained by up to 5.6%."], "the_film's_bulk": {"lattice": "stress-free", "atoms_in_its_cell": 12, "that_cell's_r²SCAN+rVV10_edges_A": [5.636, 5.657, 4.96], "angles_deg": [90.0, 90.0, 119.9], "gaps_eV": {"r²SCAN+rVV10": 3.28, "PBEsol": 2.8, "LDA": 2.75, "RPBE": 2.94, "TASK": 3.93, "HSE06": 4.2}, "the_polar_phase's_r²SCAN+rVV10_polarisation_across_the_film_uC_per_cm2": 106.3, "its_PBEsol_optical_permittivity": 5.7}, "the_electrodes": {"crystal": "rock-salt TiN", "face": "Ti-ended TiN(111)", "r²SCAN+rVV10_bulk_a_b_c_A": [4.222, 4.222, 4.222], "principal_strains_to_fit_the_film_percent": [-5.1, -5.6], "atomic_planes": 7, "atoms_in_its_first_plane": {"Ti": 4}}, "on_switching": {"about": "Each polarity has its own lowest interfaces, so these include any change in their bonding or registry, which a real electrode may not follow. The effective screening length is ε₀ times the barrier's change over the displacement field's, and is negative where that bonding outweighs the imperfect screening.", "the_bottom_electrode": {"electron_barrier_with_the_polarisation_pointing_away_less_towards_it_eV": {"r²SCAN+rVV10": -1.08, "PBEsol": -0.96, "LDA": -0.94, "RPBE": -1.0, "TASK": -1.18, "the_methods_agree_in_sign": "yes", "PBEsol_on_a_finer_k-mesh": -0.98}, "r²SCAN+rVV10_effective_screening_length_A": -0.042}, "the_top_electrode": {"electron_barrier_with_the_polarisation_pointing_away_less_towards_it_eV": {"r²SCAN+rVV10": -0.9, "PBEsol": -0.85, "LDA": -0.83, "RPBE": -0.87, "TASK": -0.96, "the_methods_agree_in_sign": "yes", "PBEsol_on_a_finer_k-mesh": -0.85}, "r²SCAN+rVV10_effective_screening_length_A": -0.035}, "built-in_voltage_as_the_top's_electron_barrier_less_the_bottom's_interpolated_to_no_displacement_field_V": {"r²SCAN+rVV10": -0.04, "PBEsol": -0.04, "LDA": -0.04, "RPBE": -0.03, "TASK": -0.02, "the_methods_agree_in_sign": "too close to tell"}, "mean_of_the_two_electron_barriers_upwards_less_downwards_eV": {"r²SCAN+rVV10": -0.09, "PBEsol": -0.06, "LDA": -0.05, "RPBE": -0.06, "TASK": -0.11, "the_methods_agree_in_sign": "yes"}, "energy_polarised_upwards_less_downwards_J_per_m2": {"r²SCAN+rVV10": -0.29, "PBEsol": -0.26, "LDA": -0.27, "RPBE": -0.31, "the_methods_agree_in_sign": "yes", "PBEsol_on_a_finer_k-mesh": -0.28}, "r²SCAN+rVV10_voltage_on_the_top_electrode_that_would_make_both_equally_stable_to_first_order_V": 0.13}, "what_the_change_does": {"about": "These are against the same capacitor with no change. The changed face was searched afresh, so they include any change in its reconstruction or registry, which can outweigh a small change's own effect.", "without_the_change": "It stays polar, with 106% of the bulk's polarisation across its middle.", "polarised_upwards": {"outcome": "It stays polar, with 105% of the bulk's polarisation across its middle.", "shift_of_the_top's_electron_barrier_eV": {"r²SCAN+rVV10": -0.15, "PBEsol": -0.12, "LDA": -0.11, "RPBE": -0.12, "TASK": -0.14, "the_methods_agree_in_sign": "yes"}}, "polarised_downwards": {"outcome": "It stays polar, with 105% of the bulk's polarisation across its middle.", "shift_of_the_top's_electron_barrier_eV": {"r²SCAN+rVV10": -0.01, "PBEsol": -0.02, "LDA": -0.03, "RPBE": -0.02, "TASK": 0.02, "the_methods_agree_in_sign": "too close to tell"}}}, "polarised_upwards": {"outcome": "It stays polar, with 105% of the bulk's polarisation across its middle.", "between_the_outermost_cation_planes_A": 17.45, "barriers_at_the_bottom_and_top_eV": {"HSE06's edges on r²SCAN+rVV10's line-up": {"for_electrons": [1.03, 1.97], "for_holes": [3.26, 2.31]}, "r²SCAN+rVV10": {"for_electrons": [0.69, 1.64], "for_holes": [2.69, 1.74]}, "PBEsol": {"for_electrons": [0.52, 1.39], "for_holes": [2.37, 1.5]}, "LDA": {"for_electrons": [0.49, 1.34], "for_holes": [2.35, 1.5]}, "RPBE": {"for_electrons": [0.6, 1.5], "for_holes": [2.43, 1.54]}, "TASK": {"for_electrons": [0.93, 1.98], "for_holes": [3.09, 2.04]}, "PBEsol_on_a_finer_k-mesh": {"for_electrons": [0.5, 1.4], "for_holes": [2.39, 1.49]}}, "upward_field_in_the_film_MV_per_cm": {"r²SCAN+rVV10": 5.4, "PBEsol": 5.0, "LDA": 4.8, "RPBE": 5.2, "TASK": 6.0}, "r²SCAN+rVV10_in_the_middle": {"upward_polarisation_of_its_structure_at_no_field_uC_per_cm2": 111.5, "upward_displacement_field_uC_per_cm2": 114.3, "strain_across_the_film_percent": 0.6}, "r²SCAN+rVV10_cation_planes_from_the_bottom": {"height_A": [0.0, 2.47, 4.95, 7.45, 9.95, 12.44, 14.92, 17.45], "cations'_offset_above_their_layer's_anions_A": [0.63, 0.52, 0.53, 0.54, 0.53, 0.53, 0.53, 0.57], "that_offset_in_the_bulk_A": [0.5, 0.5, 0.5, 0.5, 0.5, 0.5, 0.5, 0.5], "states_at_the_Fermi_level_per_eV_and_cation": [0.093, 0.011, 0.0014, 0.00017, 0.00025, 0.0011, 0.01, 0.034], "cations'_mean_Bader_charge_e": [2.14, 2.23, 2.23, 2.23, 2.23, 2.23, 2.22, 1.94]}, "r²SCAN+rVV10_interfaces": {"bottom": {"outermost_cations_to_the_electrode's_first_plane_A": 2.46, "that_plane's_buckling_A": 0.07, "outermost_non-metals'_heights_beyond_those_cations_A": {"N": [0.2, 0.83, 0.87]}, "contacts_from_the_film_to_the_electrode": [{"pair": "N–Ti", "per_nm2": 25.3, "shortest_and_mean_A": [2.22, 2.29]}, {"pair": "Al–Ti", "per_nm2": 14.5, "shortest_and_mean_A": [2.62, 2.86]}, {"pair": "Sc–Ti", "per_nm2": 14.5, "shortest_and_mean_A": [2.69, 3.18]}], "Bader_charge_of_the_electrode's_nearer_half_e_per_nm2": 5.79, "outermost_non-metals'_mean_Bader_charges_e": {"N": -2.18}, "search": "Of 192 structures relaxed on PET-MAD, no other was distinct and low enough to try in DFT."}, "top": {"outermost_cations_to_the_electrode's_first_plane_A": 2.69, "that_plane's_buckling_A": 0.23, "outermost_non-metals'_heights_beyond_those_cations_A": {"N": [-0.59, -0.59, -0.52]}, "contacts_from_the_film_to_the_electrode": [{"pair": "Sc–Nb", "per_nm2": 25.3, "shortest_and_mean_A": [2.86, 3.73]}, {"pair": "Al–Nb", "per_nm2": 21.7, "shortest_and_mean_A": [3.06, 3.1]}], "Bader_charge_of_the_electrode's_nearer_half_e_per_nm2": -2.05, "outermost_non-metals'_mean_Bader_charges_e": {"N": -2.23}, "search": "PET-MAD relaxed 192 structures, and DFT tried 4. In J/m² over the chosen one they had 0.00, 0.63, 0.82, 0.80 in r²SCAN+rVV10, roughly, and 0.00, 0.08, 0.16, 0.18 on PET-MAD."}}, "r²SCAN+rVV10_structure": {"formula": "N36Sc8Al16Nb4Ti12", "cell_A": [[5.636, 0.0, 0.0], [-2.818, 4.905, 0.0], [-1.219, 2.455, 30.291]], "atoms_x_y_z_A": "Ti 0.33 0.81 -4.93; Ti 1.73 3.25 -4.93; Ti -1.08 3.27 -4.93; Ti 3.14 0.80 -4.93; N 4.55 1.63 -3.70; N 3.14 4.11 -3.68; N 0.32 4.07 -3.67; N 1.75 1.62 -3.66; Ti 1.72 4.90 -2.48; Ti 3.16 2.51 -2.47; Ti 0.31 2.41 -2.47; Ti -1.07 4.89 -2.41; N 1.71 3.10 -0.87; N 4.54 1.76 -0.83; N -0.86 4.89 -0.20; Al -0.05 3.22 -0.01; Al 2.78 1.65 -0.01; Sc 2.71 4.89 0.02; N 2.95 1.83 1.83; N 0.13 3.06 1.84; N 2.66 4.90 2.17; Sc -0.85 4.90 2.34; Al -0.94 1.68 2.53; Al 1.87 3.20 2.53; N 4.61 1.79 4.38; N 1.79 3.09 4.39; N -0.76 4.90 4.50; Sc 2.78 4.90 4.86; Al 0.02 3.23 5.00; Al 2.83 1.66 5.00; N 0.08 3.12 6.87; N 2.90 1.76 6.87; N 2.68 4.90 7.01; Sc -0.88 4.90 7.41; Al -0.95 1.66 7.47; Al 1.87 3.22 7.47; N 4.62 1.77 9.35; N 1.80 3.12 9.35; N -0.80 4.90 9.55; Sc 2.75 4.90 9.91; Al 0.02 3.21 9.96; Al 2.83 1.68 9.96; N 0.10 3.11 11.84; N 2.91 1.78 11.84; N 2.68 4.90 12.05; Sc -0.86 4.90 12.39; Al -0.95 1.68 12.47; Al 1.87 3.21 12.47; N 4.60 1.79 14.34; N 1.79 3.10 14.34; N -0.77 4.90 14.53; Sc 2.75 4.90 14.83; Al 0.02 3.21 14.97; Al 2.84 1.67 14.97; N 0.09 3.10 16.85; N 2.90 1.79 16.86; N 2.62 4.90 16.93; Sc -0.92 4.90 17.43; Al 1.87 3.25 17.44; Al 4.69 1.64 17.47; Nb 1.95 4.90 20.06; Nb 0.50 2.46 20.10; Nb 3.33 2.42 20.10; Nb -0.89 4.89 20.29; N 1.92 3.26 21.53; N 3.36 0.81 21.56; N 0.50 0.82 21.56; N -0.90 3.24 21.57; Ti 1.92 1.64 22.83; Ti -2.31 4.08 22.83; Ti 0.52 4.07 22.83; Ti -0.89 1.63 22.83; N -0.90 4.90 24.08; N 0.52 2.45 24.08; N 3.33 2.44 24.09; N 1.92 4.89 24.09"}}, "polarised_downwards": {"outcome": "It stays polar, with 105% of the bulk's polarisation across its middle.", "between_the_outermost_cation_planes_A": 17.45, "barriers_at_the_bottom_and_top_eV": {"HSE06's edges on r²SCAN+rVV10's line-up": {"for_electrons": [2.1, 1.07], "for_holes": [2.2, 3.23]}, "r²SCAN+rVV10": {"for_electrons": [1.76, 0.74], "for_holes": [1.63, 2.66]}, "PBEsol": {"for_electrons": [1.48, 0.54], "for_holes": [1.42, 2.37]}, "LDA": {"for_electrons": [1.43, 0.51], "for_holes": [1.43, 2.35]}, "RPBE": {"for_electrons": [1.6, 0.63], "for_holes": [1.45, 2.42]}, "TASK": {"for_electrons": [2.11, 1.01], "for_holes": [1.92, 3.02]}, "PBEsol_on_a_finer_k-mesh": {"for_electrons": [1.48, 0.55], "for_holes": [1.42, 2.36]}}, "upward_field_in_the_film_MV_per_cm": {"r²SCAN+rVV10": -5.9, "PBEsol": -5.4, "LDA": -5.3, "RPBE": -5.6, "TASK": -6.3}, "r²SCAN+rVV10_in_the_middle": {"upward_polarisation_of_its_structure_at_no_field_uC_per_cm2": -112.0, "upward_displacement_field_uC_per_cm2": -115.0, "strain_across_the_film_percent": 0.8}, "r²SCAN+rVV10_cation_planes_from_the_bottom": {"height_A": [0.0, 2.51, 4.99, 7.49, 9.99, 12.49, 14.98, 17.45], "cations'_offset_above_their_layer's_anions_A": [-0.56, -0.53, -0.54, -0.54, -0.54, -0.53, -0.53, -0.61], "that_offset_in_the_bulk_A": [-0.5, -0.5, -0.5, -0.5, -0.5, -0.5, -0.5, -0.5], "states_at_the_Fermi_level_per_eV_and_cation": [0.034, 0.0083, 0.0013, 0.00026, 0.0001, 0.00069, 0.0057, 0.047], "cations'_mean_Bader_charge_e": [1.73, 2.22, 2.23, 2.23, 2.22, 2.23, 2.23, 2.16]}, "r²SCAN+rVV10_interfaces": {"bottom": {"outermost_cations_to_the_electrode's_first_plane_A": 2.59, "that_plane's_buckling_A": 0.24, "outermost_non-metals'_heights_beyond_those_cations_A": {"N": [-0.58, -0.58, -0.52]}, "contacts_from_the_film_to_the_electrode": [{"pair": "Sc–Ti", "per_nm2": 25.3, "shortest_and_mean_A": [2.78, 3.67]}, {"pair": "Al–Ti", "per_nm2": 21.7, "shortest_and_mean_A": [2.99, 3.01]}], "Bader_charge_of_the_electrode's_nearer_half_e_per_nm2": -0.06, "outermost_non-metals'_mean_Bader_charges_e": {"N": -2.23}, "search": "PET-MAD relaxed 192 structures, and DFT tried 4. In J/m² over the chosen one they had 0.00, 0.58, 0.59, 0.72 in r²SCAN+rVV10, roughly, and 0.00, 0.15, 0.19, 0.21 on PET-MAD."}, "top": {"outermost_cations_to_the_electrode's_first_plane_A": 2.54, "that_plane's_buckling_A": 0.09, "outermost_non-metals'_heights_beyond_those_cations_A": {"N": [0.18, 0.78, 0.86]}, "contacts_from_the_film_to_the_electrode": [{"pair": "N–Nb", "per_nm2": 25.3, "shortest_and_mean_A": [2.3, 2.37]}, {"pair": "Al–Nb", "per_nm2": 14.5, "shortest_and_mean_A": [2.7, 2.92]}, {"pair": "Sc–Nb", "per_nm2": 14.5, "shortest_and_mean_A": [2.77, 3.26]}], "Bader_charge_of_the_electrode's_nearer_half_e_per_nm2": 5.14, "outermost_non-metals'_mean_Bader_charges_e": {"N": -2.11}, "search": "PET-MAD relaxed 192 structures, and DFT tried 2. In J/m² over the chosen one they had 0.00, 0.54 in r²SCAN+rVV10, roughly, and 0.00, 0.29 on PET-MAD."}}, "r²SCAN+rVV10_structure": {"formula": "N36Sc8Al16Ti12Nb4", "cell_A": [[5.636, 0.0, 0.0], [-2.818, 4.905, 0.0], [-2.65, 0.018, 30.267]], "atoms_x_y_z_A": "N 2.31 2.44 -6.34; N 0.90 4.89 -6.34; N -1.92 4.89 -6.34; N -0.51 2.43 -6.34; Ti 0.90 3.24 -5.06; Ti 5.13 0.80 -5.06; Ti 2.30 0.80 -5.05; Ti 3.71 3.25 -5.04; N 3.73 1.64 -3.81; N -0.54 4.07 -3.80; N 0.90 1.61 -3.80; N 2.32 4.06 -3.80; Ti 0.89 4.89 -2.75; Ti -0.49 2.46 -2.56; Ti 2.31 2.41 -2.55; Ti -1.96 4.89 -2.51; Al 3.76 3.24 -0.02; Al 0.94 1.64 -0.01; Sc 0.91 4.89 0.03; N -2.62 4.89 0.52; N 2.73 1.79 0.58; N -0.09 3.09 0.58; Al 2.80 1.67 2.46; Al -0.02 3.21 2.46; Sc -2.75 4.89 2.60; N 0.77 4.89 2.90; N 3.85 3.09 3.10; N 1.03 1.79 3.10; Al 3.76 3.20 4.97; Al 0.95 1.68 4.97; Sc 0.85 4.89 5.04; N -2.69 4.89 5.38; N 2.72 1.77 5.60; N -0.10 3.11 5.60; Al 2.80 1.67 7.48; Al -0.02 3.21 7.48; Sc -2.76 4.89 7.52; N 0.79 4.89 7.90; N 1.01 1.76 8.09; N 3.83 3.12 8.10; Al 3.76 3.22 9.97; Al 0.94 1.66 9.97; Sc 0.88 4.89 10.03; N -2.68 4.89 10.43; N 2.73 1.76 10.58; N -0.09 3.12 10.58; Al 2.80 1.66 12.45; Al -0.02 3.23 12.45; Sc -2.78 4.90 12.59; N 0.76 4.90 12.94; N 3.84 3.09 13.06; N 1.03 1.79 13.07; Al 3.76 3.20 14.91; Al 0.94 1.68 14.92; Sc 0.84 4.89 15.10; N -2.67 4.89 15.28; N -0.14 3.06 15.61; N 2.69 1.83 15.62; Sc -2.72 4.87 17.42; Al 0.05 3.21 17.46; Al 2.85 1.63 17.47; N 0.86 4.88 17.63; N 1.08 1.72 18.23; N -1.72 3.13 18.31; Nb 1.04 4.89 19.92; Nb -0.33 2.40 20.00; Nb 1.08 0.02 20.01; Nb 2.47 2.47 20.01; N 1.05 3.27 21.39; N -0.34 0.79 21.39; N 2.48 0.83 21.40; N -1.74 3.27 21.40; Ti -0.34 4.09 22.66; Ti 3.89 1.63 22.66; Ti 2.48 4.09 22.67; Ti 1.07 1.64 22.68"}}, "run_times": ["r²SCAN+rVV10 relaxation of the film's bulk crystal in VASP (12 atoms): 1,844 s on 32 vCPUs (AMD EPYC).", "r²SCAN+rVV10, PBEsol, LDA, RPBE, TASK band edges of the film's bulk crystal in VASP (12 atoms): 82 s on 32 vCPUs (Intel Xeon).", "HSE06 band edges of the film's bulk crystal in VASP (12 atoms): 927 s on 32 vCPUs (AMD EPYC).", "r²SCAN+rVV10 Berry phases and PBEsol optical permittivity of the film's bulk crystal in VASP (12 atoms): 672 s on 32 vCPUs (AMD EPYC).", "r²SCAN+rVV10 relaxation of an electrode's bulk crystal in VASP (8 atoms): 752 s on 16 vCPUs (AMD EPYC).", "search for an interface's structure with the learned potential PET-MAD, 4 runs (52 atoms): 140 to 300 s each on 32 vCPUs (AMD EPYC, Intel Xeon).", "first relaxation of a capacitor with the learned potential PET-MAD, 13 runs (64 to 76 atoms): 12 to 22 s each on 8 vCPUs (AMD EPYC, Intel Xeon).", "r²SCAN+rVV10 relaxation of a capacitor in VASP, with steps from PET-MAD, 13 runs (64 to 76 atoms): 871 to 1,923 s each on 32 vCPUs (AMD EPYC, Intel Xeon).", "r²SCAN+rVV10 single point of a capacitor in VASP, with Bader charges by critic2, 3 runs (76 atoms): 509 to 626 s each on 32 vCPUs (AMD EPYC, Intel Xeon).", "PBEsol, LDA, RPBE single points of a capacitor in VASP, 3 runs (76 atoms): 489 to 630 s each on 32 vCPUs (AMD EPYC, Intel Xeon).", "PBEsol single point of a capacitor in VASP, 3 runs (76 atoms): 373 to 609 s each on 32 vCPUs (AMD EPYC, Intel Xeon).", "r²SCAN+rVV10 single point of a capacitor with spin in VASP, 3 runs (76 atoms): 1,182 to 1,816 s each on 32 vCPUs (AMD EPYC).", "TASK single point of a capacitor in VASP, 3 runs (76 atoms): 434 to 555 s each on 32 vCPUs (AMD EPYC, Intel Xeon).", "r²SCAN+rVV10 band edges and Berry phase of a crystal that repeats the film's middle in VASP, 3 runs (12 atoms): 90 to 105 s each on 32 vCPUs (AMD EPYC)."]}